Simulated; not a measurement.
{"formula": "FePd6", "space_group": "C2/m", "property": "Bader charges", "method": {"name": "r²SCAN, with Bader's analysis of the density", "program": "our DFT code", "known_error": "In our tests on over 100 crystals, our DFT code's and VASP's mean charges of an element differed by 0.01 e in the median, and by about 0.3 e at most, in perchlorates, where our DFT code's match a calculation with all the electrons."}, "notes": ["Sites are numbered by element in the order of the structure's list, and are given only where an element's atoms differ by 0.05 e or more.", "A Bader charge is not an oxidation state: in a salt it's usually smaller, and in an alloy it also counts how the atoms share the space.", "Our own script averages the atoms' charges, and gives any maximum of the density on a bond between two like atoms of a non-metal or metalloid to those atoms.", "Electrons between the atoms, as in an electride, count as an atom's unless the density has a maximum there.", "The remaining notes are on the crystal's structure and ground state.", "r²SCAN puts the magnetic metals Cr, Fe and Co too low in energy beside many of their compounds, so one that has been made can seem unstable, most of all where that element is among its competing phases.", "r²SCAN can give a metal moments that are too large, or that the real one lacks, and can choose the wrong order."], "structure": {"cell": {"a": 8.673, "b": 3.897, "c": 6.121, "beta": 98.06}, "sites": [["Fe", "2a", 0, 0, 0], ["Pd", "4i", 0.1425, 0, 0.4214], ["Pd", "4i", 0.2847, 0, 0.8615], ["Pd", "4i", 0.4322, 0, 0.2803]], "relaxed_in": "r²SCAN", "starting_structure": "a calculated one from the Alexandria database"}, "values": {"mean_charges_e": {"Fe": 0.87, "Pd": -0.15}, "charges_of_unlike_sites_e": {"Pd1": -0.09, "Pd2": -0.19, "Pd3": -0.15}, "mean_basin_volumes_Å3": {"Fe": 10.7, "Pd": 15.3}}, "ground_state": {"method": "r²SCAN", "program": "our DFT code", "energy_above_hull_meV_per_atom": 10, "magnetic_order": "ferromagnetic"}, "notes_on_the_results": {"notes": ["The remaining notes are on the crystal's structure and ground state.", "The crystal's relaxation began in space group R-3m with 7 atoms in the primitive cell, and didn't keep that symmetry."]}, "run_times": {"this_property": ["Our DFT code, r²SCAN single point with Bader charges (28 atoms, 400 k-points, spin-polarised): 7.0 min on 16 vCPUs (AMD EPYC)."]}}